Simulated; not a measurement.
{"formula": "NaH2Cl3", "space_group": "P2_1/m", "property": "spin–orbit splittings at the band edges", "method": {"name": "r²SCAN with spin–orbit coupling", "program": "dft", "known_error": "In our tests on 11 semiconductors with no atom heavier than tellurium, r²SCAN's split-off energies were typically 5% under the measured ones (in Carrier and Wei, arXiv:cond-mat/0403409), while its gaps are usually too narrow, and its spin splittings have had only one test against measurement (Sakano et al., arXiv:1205.3005)."}, "notes": ["The bands, and so the gap, were made self-consistent with spin–orbit coupling, with no atom moved.", "The crystal has an inversion, which with time reversal keeps every level twofold, so no band's spins are split.", "The remaining notes are on the crystal's structure and ground state.", "The gap of a halide in r²SCAN+rVV10 is typically 25 to 35% too narrow, by our tests."], "structure": {"cell": {"a": 5.472, "b": 4.083, "c": 10.838, "beta": 85.35}, "sites": [["Na", "2e", 0.2653, 0.25, 0.4217], ["H", "2e", -0.2307, 0.25, 0.2175], ["H", "2e", 0.5408, 0.25, 0.8294], ["Cl", "2e", 0.7534, 0.25, 0.767], ["Cl", "2e", 0.7656, 0.25, 0.4103], ["Cl", "2e", 0.7488, 0.25, 0.0973]], "relaxed_in": "r²SCAN+rVV10", "starting_structure": "a calculated one from the Alexandria database"}, "values": {"r²SCAN_gap_without_the_coupling_eV": 5.91, "r²SCAN_gap_with_the_coupling_eV": 5.9, "valence_top_at": "Γ", "conduction_bottom_at": "Γ", "valence_spin_splitting_meV": 0, "valence_spin_splitting_coefficient_α_eV_Å": 0, "conduction_spin_splitting_meV": 0, "conduction_spin_splitting_coefficient_α_eV_Å": 0}, "ground_state": {"method": "r²SCAN+rVV10", "program": "dft", "energy_above_hull_meV_per_atom": 31, "magnetic_order": "none"}, "notes_on_the_results": {"notes": ["Without the coupling, neither edge is a threefold level that lies clear of the other bands, so no split-off energy is given."]}, "run_times": {"this_property": ["r²SCAN single point, 2 runs (12 atoms): 9 s (168 k-points) and 14 s (48 k-points) on 4 vCPUs.", "r²SCAN single point with band energies (12 atoms, 48 k-points, bands at 102 k-points): 9 s on 16 vCPUs (Intel Xeon).", "r²SCAN single point with band energies (12 atoms, 48 k-points, bands at 5 k-points): 10 s on 4 vCPUs (Intel Xeon).", "r²SCAN+SOC single point with band energies (12 atoms, 48 k-points, with a search for the band edges over many further k-points): 7 s on 16 vCPUs (Intel Xeon).", "Together these used 6.5 vCPU-minutes."]}}